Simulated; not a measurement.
{"material": "amorphous SiO₂/largely crystalline HfO₂ with an oxide layer of 50% In and 50% Sn", "family": "dipole layers between amorphous silica and largely crystalline hafnia", "design": {"dopant": "Sn", "codopant": "In", "share": 50}, "added_cations_1e14_per_cm2": {"In": 3.63, "Sn": 3.63}, "method": "Learned potentials made this structure. NEP89 quenched the two films, and PET-MAD relaxed them, and then, with every mass set to 25 u, melted the middle of the stack at 5000 K, held it at 3200 K for 4.5 ps, cooled it to 1400 K in 9 ps and then to 100 K, and relaxed it. r²SCAN at 500 eV (PAW, Γ point, dipole correction) then relaxed it for up to 12 steps, towards 0.12 eV/Å. Atoms tagged 0 stayed where the potentials put them, and those tagged 2 moved as one body. The undoped stacks' and crystalline oxides' values were calculated beforehand in the DFT code, with the same PAW files. A threshold shift is the vacuum step of a blank, which is the same stack with a layer of HfO₂, less this stack's.", "check_against_measurements": "This method missed its check: for six elements, differences between mean shifts were 0.32 V off, where 0.25 was allowed and predicting no change gives 0.44. That supports a large change's direction, and not its size. The other quantities are unchecked. No measured shift was compared for In. No measured shift was compared for Sn.", "limits": "There is no silicon channel, gate metal or fixed charge, and the layer was put at the interface by hand. The potentials have no explicit long-range electrostatics. PET-MAD's energies favour large dipoles more than r²SCAN's do, so it probably exaggerates differences between layers. The slab's free faces can set its gap. The melt's height is fixed by an assumed volume for each oxide, which the added thickness mostly repeats.", "note": "This is one small glass. Its step scatters from glass to glass by 0.6 to 1.2 V, depending on the layer, so only the mean of many is a prediction. A state's shares are as the DFT code divides it among the atoms, and another division would give other shares.", "zero_of_the_shifts": "The blank only adds HfO₂ to HfO₂, which should shift nothing, yet its vacuum step lies 0.26 ± 0.05 V from that of the stack with no layer, for an unknown cause. So the zero of these shifts is unsure by about that much, and those from the blank were mostly more negative than the measured ones. This layer's mean shift is negative from the blank and positive from the stack with no layer, so the calculation doesn't show which way it moves a threshold.", "threshold_shift_of_all_cells_V": {"mean": -0.106, "standard_error": 0.069, "cells": 125, "mean_from_the_stack_with_no_layer": 0.149}, "r2SCAN": {"vacuum_step_hafnia_less_silica_eV": -2.221, "slab_gap_eV": 2.738, "highest_filled_state_shares": {"O": 0.95, "Si": 0.04, "Hf": 0.0, "In": 0.01, "Sn": 0.0}, "lowest_empty_state_shares": {"O": 0.58, "Si": 0.02, "Hf": 0.05, "In": 0.14, "Sn": 0.21}, "threshold_shift_V": 0.36, "largest_force_left_eV_per_angstrom": 0.091, "dopants": {"In": {"effective_coordination_number": 5.01, "oxygen_bond_angstrom": 2.145, "share_of_its_oxygens_on_Si": 0.28, "share_of_its_oxygens_on_Hf": 0.56}, "Sn": {"effective_coordination_number": 5.12, "oxygen_bond_angstrom": 2.047, "share_of_its_oxygens_on_Si": 0.16, "share_of_its_oxygens_on_Hf": 0.68}}, "Si_O_Si_bridges": 44, "oxygens_on_one_Si": 8, "O_O_bonds": 0}, "structure_from_the_learned_potentials": {"cell_angstrom": [10.5, 10.5, 29.0], "elements": "O O O O Si O Si O O O O O Si O O Si Si Si O Si Si O O O Si O Si O O Si O O O Si O O O O O Si Si O O Si O O O O O Si Si O O O O O O Si Si O Si O O O Si Si O O Si O O Si O Hf Hf O O O O O O O O O O O O Hf O O Hf Hf O O O Hf Hf O O Hf O Hf Hf O Hf Hf Hf Hf O O Hf O Hf O O O O O O O O O O Hf O O O O Hf Hf Hf Hf O O O O Hf O Hf O O Hf O O In In O O O O Sn O Sn In O O O O In O Sn O O O O Sn", "tags": "0100111100100001010001101111000100100000111011001000101111110001101011012121122222111221122212221112111211211122221211112111212221121222222121111111111111111111111111", "positions_angstrom": [[7.958, 3.794, 7.606], [6.048, 8.663, 10.1], [5.118, 6.359, 5.306], [9.864, 5.05, 6.056], [2.883, 9.731, 9.513], [0.851, 2.848, 9.773], [3.4, 4.756, 10.672], [6.694, 10.358, 12.068], [9.252, 0.925, 7.758], [0.346, 1.408, 5.625], [2.924, 6.28, 10.298], [6.62, 9.999, 7.62], [1.799, 3.466, 8.569], [5.679, 4.941, 7.395], [5.818, 0.955, 5.447], [1.893, 7.372, 10.921], [1.825, 1.175, 6.302], [6.003, 8.937, 11.747], [1.164, 7.209, 6.513], [4.845, 2.131, 5.998], [5.746, 4.946, 5.762], [6.552, 3.832, 9.635], [6.598, 2.505, 11.754], [1.703, 10.051, 6.308], [0.632, 3.485, 14.939], [3.063, 5.479, 14.206], [8.037, 6.622, 12.064], [7.385, 5.097, 11.943], [5.318, 7.782, 7.636], [0.31, 5.913, 7.087], [3.46, 8.271, 5.961], [4.114, 8.001, 15.325], [8.858, 8.914, 8.787], [5.643, 9.071, 8.569], [2.658, 8.797, 10.842], [2.117, 8.838, 8.386], [7.311, 4.863, 5.298], [4.976, 3.59, 5.246], [1.847, 2.175, 7.59], [2.095, 8.552, 6.788], [9.538, 7.524, 9.409], [2.361, 0.702, 9.842], [7.816, 0.778, 9.958], [9.296, 1.217, 6.128], [0.585, 4.62, 13.764], [3.197, 3.875, 9.318], [4.357, 10.012, 8.887], [9.771, 6.56, 8.113], [8.564, 6.907, 10.534], [6.4, 3.652, 8.079], [5.002, 7.804, 6.036], [8.697, 2.614, 5.552], [2.039, 2.708, 14.834], [8.28, 0.032, 5.579], [10.355, 0.285, 10.014], [9.139, 6.808, 13.252], [2.38, 4.347, 11.87], [9.021, 0.068, 9.117], [7.522, 1.147, 11.551], [0.477, 7.583, 10.184], [6.719, 10.214, 5.983], [3.318, 1.574, 5.724], [5.481, 2.404, 7.508], [9.812, 9.698, 17.857], [1.005, 1.362, 10.482], [8.514, 4.124, 6.11], [4.868, 4.618, 11.322], [6.064, 8.851, 5.358], [6.39, 4.025, 11.22], [4.618, 9.076, 12.599], [1.253, 4.799, 7.82], [1.924, 5.273, 13.101], [6.247, 2.43, 21.93], [8.712, 9.381, 19.656], [7.712, 2.428, 23.323], [7.576, 0.701, 19.825], [4.362, 6.458, 17.819], [0.994, 5.931, 21.934], [0.994, 9.435, 21.93], [0.996, 2.434, 21.94], [8.97, 9.444, 21.732], [3.758, 7.684, 23.689], [7.479, 7.671, 19.869], [4.893, 0.784, 20.07], [9.644, 7.591, 16.268], [6.564, 4.176, 23.752], [3.721, 9.445, 21.734], [0.768, 0.672, 18.466], [4.58, 2.032, 17.846], [3.756, 4.182, 23.7], [5.134, 7.679, 22.224], [7.716, 5.928, 23.322], [1.851, 9.494, 18.023], [1.319, 7.683, 23.742], [8.972, 2.432, 21.741], [5.128, 0.681, 22.222], [3.55, 9.483, 14.224], [2.302, 0.709, 19.839], [1.57, 7.265, 16.075], [10.378, 0.684, 22.225], [1.801, 5.845, 18.145], [5.997, 7.756, 18.367], [3.369, 9.406, 19.59], [6.569, 7.679, 23.748], [3.32, 5.923, 19.588], [6.152, 0.65, 18.354], [7.716, 9.432, 23.319], [3.464, 2.411, 19.608], [10.128, 0.598, 20.1], [9.834, 2.326, 18.066], [2.466, 5.931, 23.319], [6.243, 9.43, 21.934], [2.465, 2.432, 23.328], [9.004, 4.183, 23.696], [6.989, 5.877, 18.14], [1.312, 0.681, 23.751], [7.436, 0.64, 16.371], [7.11, 2.555, 18.092], [4.795, 7.63, 20.076], [10.067, 4.131, 20.062], [9.003, 0.68, 23.697], [9.638, 5.722, 18.072], [4.741, 4.204, 19.802], [8.478, 5.865, 19.741], [6.561, 0.681, 23.748], [2.246, 4.052, 19.761], [3.754, 0.684, 23.696], [1.316, 4.185, 23.754], [10.381, 7.684, 22.22], [8.528, 2.533, 19.706], [0.821, 7.682, 17.992], [10.38, 4.18, 22.228], [10.074, 7.761, 19.87], [8.971, 5.934, 21.736], [9.008, 7.685, 23.69], [3.724, 5.928, 21.736], [2.465, 9.435, 23.318], [3.721, 2.436, 21.742], [5.128, 4.177, 22.227], [8.823, 1.341, 12.415], [6.245, 5.927, 21.937], [0.699, 4.133, 18.332], [3.919, 0.647, 15.288], [7.279, 9.387, 18.142], [8.465, 2.455, 16.285], [0.18, 7.872, 14.282], [1.977, 2.32, 17.806], [0.374, 4.241, 16.33], [4.786, 9.483, 18.164], [4.132, 4.258, 16.474], [8.358, 9.335, 16.239], [7.061, 7.7, 16.314], [3.351, 6.29, 15.987], [10.416, 0.638, 13.446], [1.556, 6.805, 12.478], [1.57, 9.442, 13.888], [10.0, 2.284, 14.868], [7.516, 4.184, 20.079], [5.772, 4.174, 17.888], [2.264, 7.698, 19.676], [8.318, 6.075, 16.468], [6.832, 7.681, 12.356], [1.175, 1.401, 12.069], [7.61, 4.325, 15.974], [9.465, 9.662, 14.624], [3.412, 2.335, 16.169]]}, "structure_after_r2SCAN": {"cell_angstrom": [10.5, 10.5, 29.0], "elements": "O O O O Si O Si O O O O O Si O O Si Si Si O Si Si O O O Si O Si O O Si O O O Si O O O O O Si Si O O Si O O O O O Si Si O O O O O O Si Si O Si O O O Si Si O O Si O O Si O Hf Hf O O O O O O O O O O O O Hf O O Hf Hf O O O Hf Hf O O Hf O Hf Hf O Hf Hf Hf Hf O O Hf O Hf O O O O O O O O O O Hf O O O O Hf Hf Hf Hf O O O O Hf O Hf O O Hf O O In In O O O O Sn O Sn In O O O O In O Sn O O O O Sn", "tags": "0100111100100001010001101111000100100000111011001000101111110001101011012121122222111221122212221112111211211122221211112111212221121222222121111111111111111111111111", "positions_angstrom": [[7.958, 3.794, 7.606], [6.136, 8.639, 10.05], [5.118, 6.359, 5.306], [9.864, 5.05, 6.056], [2.876, 9.75, 9.488], [0.813, 2.87, 9.725], [3.417, 4.798, 10.497], [6.86, 10.247, 12.07], [9.252, 0.925, 7.758], [0.346, 1.408, 5.625], [2.981, 6.353, 10.182], [6.62, 9.999, 7.62], [1.799, 3.466, 8.569], [5.679, 4.941, 7.395], [5.818, 0.955, 5.447], [1.883, 7.398, 10.78], [1.825, 1.175, 6.302], [6.076, 8.894, 11.677], [1.164, 7.209, 6.513], [4.845, 2.131, 5.998], [5.746, 4.946, 5.762], [6.552, 3.779, 9.634], [6.42, 2.4, 11.725], [1.703, 10.051, 6.308], [0.603, 3.312, 14.449], [2.901, 5.298, 13.816], [7.95, 6.476, 12.064], [7.322, 4.977, 11.912], [5.318, 7.782, 7.636], [0.31, 5.913, 7.087], [3.46, 8.271, 5.961], [3.953, 7.894, 14.914], [8.858, 8.914, 8.787], [5.643, 9.071, 8.569], [2.618, 8.837, 10.832], [2.117, 8.838, 8.386], [7.311, 4.863, 5.298], [4.976, 3.59, 5.246], [1.847, 2.175, 7.59], [2.095, 8.552, 6.788], [9.516, 7.519, 9.397], [2.335, 0.721, 9.749], [7.762, 0.765, 9.912], [9.296, 1.217, 6.128], [0.393, 4.407, 13.253], [3.257, 3.887, 9.171], [4.357, 10.012, 8.887], [9.771, 6.56, 8.113], [8.664, 6.872, 10.637], [6.4, 3.652, 8.079], [5.002, 7.804, 6.036], [8.697, 2.614, 5.552], [2.036, 2.604, 14.254], [8.28, 0.032, 5.579], [10.312, 0.292, 10.022], [8.909, 6.529, 13.438], [2.258, 4.315, 11.503], [8.99, 0.067, 9.098], [7.477, 1.135, 11.498], [0.482, 7.661, 10.065], [6.719, 10.214, 5.983], [3.318, 1.574, 5.724], [5.481, 2.404, 7.508], [9.573, 9.837, 17.246], [0.989, 1.382, 10.394], [8.514, 4.124, 6.11], [4.818, 4.615, 11.265], [6.064, 8.851, 5.358], [6.299, 3.934, 11.198], [4.642, 9.104, 12.37], [1.253, 4.799, 7.82], [1.733, 5.152, 12.746], [6.059, 2.36, 21.3], [8.53, 9.352, 19.016], [7.524, 2.357, 22.692], [7.392, 0.634, 19.181], [4.203, 6.385, 17.294], [0.806, 5.86, 21.303], [0.806, 9.364, 21.299], [0.809, 2.363, 21.309], [8.782, 9.373, 21.102], [3.57, 7.614, 23.058], [7.33, 7.604, 19.221], [4.711, 0.672, 19.459], [9.496, 7.639, 15.971], [6.376, 4.105, 23.122], [3.533, 9.374, 21.103], [0.594, 0.632, 17.844], [4.45, 1.996, 17.328], [3.568, 4.112, 23.069], [4.946, 7.608, 21.593], [7.528, 5.857, 22.691], [1.653, 9.411, 17.428], [1.131, 7.612, 23.112], [8.784, 2.361, 21.11], [4.94, 0.61, 21.592], [3.462, 9.455, 13.904], [2.12, 0.637, 19.235], [1.398, 7.111, 15.554], [10.19, 0.613, 21.594], [1.65, 5.8, 17.614], [5.851, 7.672, 17.738], [3.208, 9.353, 18.969], [6.381, 7.608, 23.118], [3.155, 5.861, 19.029], [5.969, 0.569, 17.713], [7.529, 9.361, 22.688], [3.277, 2.333, 19.019], [9.951, 0.554, 19.489], [9.698, 2.315, 17.478], [2.278, 5.86, 22.688], [6.056, 9.359, 21.303], [2.277, 2.361, 22.697], [8.816, 4.112, 23.066], [6.868, 5.851, 17.43], [1.124, 0.61, 23.121], [7.238, 0.559, 15.721], [6.976, 2.459, 17.427], [4.652, 7.573, 19.465], [9.865, 4.09, 19.472], [8.815, 0.609, 23.067], [9.462, 5.531, 17.38], [4.573, 4.14, 19.268], [8.331, 5.794, 19.048], [6.373, 0.61, 23.118], [2.072, 3.973, 19.178], [3.566, 0.613, 23.065], [1.128, 4.114, 23.123], [10.193, 7.613, 21.59], [8.369, 2.463, 19.068], [0.66, 7.595, 17.475], [10.192, 4.109, 21.598], [9.891, 7.687, 19.204], [8.783, 5.863, 21.106], [8.82, 7.614, 23.059], [3.536, 5.858, 21.106], [2.277, 9.364, 22.687], [3.533, 2.365, 21.111], [4.94, 4.106, 21.597], [8.774, 1.512, 12.312], [6.057, 5.856, 21.306], [0.539, 4.067, 17.745], [3.904, 0.581, 14.946], [7.101, 9.31, 17.504], [8.268, 2.372, 15.635], [0.158, 7.81, 13.984], [1.856, 2.249, 17.223], [0.499, 4.201, 15.764], [4.614, 9.408, 17.536], [4.074, 4.201, 15.972], [8.178, 9.282, 15.653], [6.918, 7.649, 15.614], [3.197, 6.171, 15.53], [10.364, 0.499, 13.12], [1.386, 6.739, 12.26], [1.481, 9.431, 13.596], [10.054, 2.065, 14.609], [7.312, 4.123, 19.346], [5.698, 4.123, 17.423], [2.109, 7.646, 19.14], [8.219, 6.057, 15.632], [6.788, 7.578, 12.311], [1.188, 1.442, 11.963], [7.558, 4.262, 15.265], [9.289, 9.458, 14.016], [3.334, 2.325, 15.652]]}, "run_times": ["melt and quench of 2 cells with the learned potential PET-MAD, 64 runs (166 atoms): 2,500 to 6,075 s each on 4 vCPUs (AMD EPYC, Intel Xeon).", "r²SCAN relaxation, 127 runs (166 atoms): 131 to 1,155 s each on 16 vCPUs (AMD EPYC, Intel Xeon).", "HSE06 single point, 4 runs (166 atoms): 437 to 1,219 s each on 16 vCPUs (AMD EPYC, Intel Xeon)."]}